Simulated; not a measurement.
{"formula": "TiFeAs", "space_group": "Pnma", "property": "Bader charges", "method": {"name": "r²SCAN, with Bader's analysis of the density", "program": "our DFT code", "known_error": "In our tests on over 100 crystals, our DFT code's and VASP's mean charges of an element differed by 0.01 e in the median, and by about 0.3 e at most, in perchlorates, where our DFT code's match a calculation with all the electrons."}, "notes": ["A Bader charge is not an oxidation state: in a salt it's usually smaller, and in an alloy it also counts how the atoms share the space.", "Our own script averages the atoms' charges, and gives any maximum of the density on a bond between two like atoms of a non-metal or metalloid to those atoms.", "Electrons between the atoms, as in an electride, count as an atom's unless the density has a maximum there.", "The remaining notes are on the crystal's structure and ground state.", "r²SCAN puts the magnetic metals Cr, Fe and Co too low in energy beside many of their compounds, so one that has been made can seem unstable, most of all where that element is among its competing phases.", "r²SCAN can give a metal moments that are too large, or that the real one lacks, and can choose the wrong order."], "caution": "The crystal's structure or ground state is in some doubt; see the notes after the results.", "structure": {"cell": {"a": 6.328, "b": 3.553, "c": 7.541}, "sites": [["Ti", "4c", 0.0441, 0.25, 0.1658], ["Fe", "4c", 0.1296, 0.25, 0.5584], ["As", "4c", 0.2512, 0.25, 0.863]], "relaxed_in": "r²SCAN", "starting_structure": "a calculated one from the Open Quantum Materials Database"}, "values": {"mean_charges_e": {"Ti": 1.32, "Fe": 0.11, "As": -1.43}, "mean_basin_volumes_Å3": {"Ti": 10.5, "Fe": 12.4, "As": 19.5}}, "ground_state": {"method": "r²SCAN", "program": "our DFT code", "energy_above_hull_meV_per_atom": 38, "magnetic_order": "antiferromagnetic"}, "notes_on_the_results": {"notes": ["The remaining notes are on the crystal's structure and ground state.", "Another structure of this formula, one from the Materials Project in space group P-62m, lies 10 meV per atom below the crystal."]}, "run_times": {"this_property": ["Our DFT code, r²SCAN single point with Bader charges (12 atoms, 540 k-points, spin-polarised): 94 s on 16 vCPUs (Intel Xeon)."]}}